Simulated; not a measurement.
{"formula": "Gd2Mn2O7", "space_group": "Fd-3m", "property": "magnetic ground state among collinear orders", "method": {"name": "r²SCAN+U (U = 1.7 eV on Mn)", "program": "dft", "known_error": "On oxides and halides with a U in our tests, it told rightly whether a magnet has a net moment or is an antiferromagnet in 158 of 184, missed measured ordered moments by 0.3 μB on average, and gave an order to 10 of 11 that really have none. Its competing phases and elements may have used any of our builds. Put on one zero, their energies agreed within 0.13 meV per atom in nine of ten, but about one magnetic run in fifty ended in another state."}, "notes": ["The moments are spins alone, and a site's is that within a sphere whose radius is about 0.4 of its atom's shortest bond.", "A label such as O2 counts that element's sites, in the structure's order.", "In our tests on oxides, the gap in r²SCAN with a U missed measured ones by 0.5 eV on average, and was about as often too wide as too narrow."], "caution": "Some of these results are doubtful; see the notes after them.", "values": {"magnetic_order": "ferromagnetic", "kind_of_order_is_decided_in_this_method": true, "net_moment_μB_per_formula_unit": 20.0, "magnetisation_T": 1.86, "site_moments_μB": {"Gd": 6.81, "Mn": 2.74, "O2": -0.05}, "list_of_orders": [{"order": "parallel spins", "energy_meV_per_magnetic_atom": 0}, {"order": "spins opposed in 1/4 of the Mn–Mn pairs at 3.54 Å, half at 6.13 Å and 1/4 of the Gd–Mn pairs at 3.54 Å", "energy_meV_per_magnetic_atom": 6.5}, {"order": "spins opposed in 1/3 of the Mn–Mn pairs at 3.54 Å, 2/3 at 6.13 Å and 1/3 of the Gd–Mn pairs at 3.54 Å", "energy_meV_per_magnetic_atom": 8.7}, {"order": "Gd opposed to Mn (spins opposed in none of the Mn–Mn pairs at 3.54 Å, none at 6.13 Å and all of the Gd–Mn pairs at 3.54 Å)", "energy_meV_per_magnetic_atom": 16.7}]}, "structure": {"origin_choice": 2, "cell": {"a": 10.007}, "sites": [["Gd", "16c", 0, 0, 0], ["Mn", "16d", 0.5, 0.5, 0.5], ["O", "8a", 0.125, 0.125, 0.125], ["O", "48f", 0.4236, 0.125, 0.125]], "relaxed_in": "r²SCAN+U (U = 1.7 eV on Mn)", "starting_structure": "a guess, made by putting other elements into another crystal's structure, and relaxing or resizing it with learned potentials"}, "ground_state": {"method": "r²SCAN+U", "program": "dft", "energy_above_hull_meV_per_atom": 0}, "notes_on_the_results": {"notes": ["By their coarse meshes of k-points, the list's energies can be several meV off.", "This is the lowest state found from nine collinear starts. The list's distances and energies, per Gd or Mn atom, are from rougher runs with fewer k-points, on the structure relaxed from parallel spins. With the full k-points, and relaxed only where that promised a gain, the best other state lies 6.5 meV per Gd or Mn atom higher. The gap depends on the magnetic order: on the k-points of the final runs in r²SCAN+U, an order with opposed spins at +6.5 meV per Gd or Mn atom has a gap about 0.4 eV wider than the given order's. The list leaves out further states, from +12.1 up."]}}